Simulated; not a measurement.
{"formula": "CsScMo2O8", "space_group": "P-3m1", "property": "point defect", "of": {"defect": "Mg on Sc's site"}, "method": {"name": "HSE06 supercell at one k-point, with the atoms held where r²SCAN left them after a search in PBEsol, and corrected for its size", "program": "VASP 6.6.1, with our DFT code for the band gap and the permittivities, and pydefect 0.10.1 for the correction", "known_error": "Only two deep acceptors' levels were checked, which were 0.06 and 0.13 eV deeper than measured; it binds localised holes less deeply than our study in r²SCAN, by up to 2 eV in the widest gaps."}, "notes": ["Charges from +1 to −1 were calculated, in a supercell of 48 atoms whose images lie 10.0 Å apart. There, at one mean-value k-point, away from Γ, VASP relaxed nine defect structures with PBEsol, and then, with r²SCAN, the best at each charge that the defect held. A relaxation stops, often at its first step in the second functional, once it is predicted to gain under 4 meV more in the first or 8 meV in the second, and that gain is counted. One that runs out of steps may have up to 50 meV left. The size correction (after Kumagai and Oba) uses a static permittivity of 5.5 to 8.4 by axis.", "This Mg has no valence electron left to give once the defect's charge is −1, so at +1 the further holes are on the host's atoms. Only the nearest neighbours are listed, so longer bonds may be left out.", "The remaining notes are on the crystal's structure and ground state.", "In a wide-gap oxide of Ti, V, Nb, Ta, Mo or W, the gap in r²SCAN is typically 0 to 15% below the measured edge of absorption, by our tests."], "caution": "Some of these results are doubtful; see the notes after them.", "structure": {"cell": {"a": 5.837, "c": 8.083}, "sites": [["Cs", "1a", 0, 0, 0], ["Sc", "1b", 0, 0, 0.5], ["Mo", "2d", "1/3", "2/3", 0.2777], ["O", "2d", "1/3", "2/3", 0.0646], ["O", "6i", 0.1662, 0.8338, 0.3464]], "relaxed_in": "r²SCAN", "starting_structure": "a calculated one from the Materials Cloud three-dimensional crystals database, as copied in the data set Massive Atomic Diversity"}, "values": {"host_band_gap_eV": 5.21, "stable_charges": [1, 0, -1], "further_charges_may_be_stable": true, "transition_levels": [{"charges": "+1/0", "above_valence_band_eV": 0.37, "below_conduction_band_eV": 4.84}, {"charges": "0/-1", "above_valence_band_eV": 0.76, "below_conduction_band_eV": 4.44}]}, "ground_state": {"method": "r²SCAN", "program": "our DFT code", "energy_above_hull_meV_per_atom": 0, "magnetic_order": "none"}, "notes_on_the_results": {"notes": ["VASP then ran HSE06 on three of the defect's structures and on the perfect cell, with the atoms held. Those are the states that were stable in r²SCAN or might become so, and the hybrid hasn't tested any other charge. The valence-band top is the perfect cell's highest level, moved by r²SCAN's step from its k-point to the true top, and the gap of 5.2 eV is HSE06's by our DFT code.", "As the Fermi level rises through the gap, the defect's charge goes from +1 to 0, then −1. (+1/0) lies 0.37 eV above the valence-band top and 4.84 eV below the conduction-band bottom. (0/−1) lies 0.76 eV above the valence-band top and 4.44 eV below the conduction-band bottom.", "Counting from the valence-band top, the study from r²SCAN's energies, in the same gap, has (0/−1) at 1.41 eV. That study's energy at a charge of 0 isn't plain r²SCAN's, whose self-interaction tends to spread a carrier. The trapped hole's energy is taken from its orbital, as calculated in the same structure without that carrier.", "At a charge of −1, it has 6 O at 2.08 Å, where Sc had 6 O at 2.09 Å. At a charge of 0, with one unpaired electron and 70% of the atoms' spin on two O, it has 6 O at 2.03 to 2.17 Å, where Sc had 6 O at 2.09 Å. At a charge of +1, it has 6 O at 1.95 to 2.16 Å, where Sc had 6 O at 2.09 Å, and lies 0.4 Å off the site, and 2 O atoms have moved 0.7 to 0.8 Å off their sites, and two O have formed a bond of 1.46 Å.", "At a charge of +1, HSE06 leaves a force of 1.5 eV/Å, net of any in the perfect cell, on an atom, so that state might gain up to some tenths of an eV by relaxing. With self-interaction taken out, the study in r²SCAN traps a hole 1.41 eV from the valence-band top, at a charge of 0. Methods can differ by half an eV or more on such a carrier, even on one structure.", "No starting structure put a second hole into the first one's distortion, so a state with two may lie lower than any here, which would deepen its level or add one.", "In the study in r²SCAN, the last hole at a charge of +1 is bound hardly more deeply, if at all, than one that traps itself in the perfect crystal, which gains 0.67 eV with its self-interaction avoided. So it may belong or pass to the host, and that charge may not be stable. In such a compound of Mo, HSE06's gap may be too wide as well as too narrow, and the levels' depths err with it."]}, "run_times": {"this_property": ["Our DFT code, r²SCAN single point (12 atoms, 48 k-points): 6 s on 4 vCPUs (AMD EPYC).", "Our DFT code, HSE06 single point (12 atoms, 36 k-points): 18 s on 16 vCPUs (AMD EPYC).", "Our DFT code, r²SCAN single point with band energies (12 atoms, 100 k-points, bands at 4 k-points): 7 s on 4 vCPUs (AMD EPYC).", "Our DFT code, r²SCAN DFPT Γ-point phonons, permittivity and Born charges with their ground state (12 atoms, 48 k-points, further k-points of its own for the field's response): 25 s on 16 vCPUs (AMD EPYC).", "pydefect, finite-size charge corrections, 16 runs: 2 to 3 s each on 4 vCPUs (AMD EPYC), summing to 36 s.", "Its runs, timed or not, include those on the perfect crystal, and the semilocal search for the defect's structures."]}}